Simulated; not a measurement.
{"formula": "Cd4Te2SeS", "space_group": "I-42m", "property": "relaxed structure and formation energy", "method": {"name": "r²SCAN+rVV10", "program": "dft", "known_error": "On compounds with a large volume per atom in our tests, it missed measured formation enthalpies by 0.06 eV per atom and volumes by 1.7% on average. Its competing phases and elements may have used any of our builds. Put on one zero, their energies agreed within 0.13 meV per atom in nine of ten, but about one magnetic run in fifty ended in another state."}, "notes": ["A learned potential took the relaxation's first steps, and DFT finished it. No distortion of lower symmetry was looked for, except any that an order of spins or orbitals brings, so the crystal may be unstable against one.", "The values with spin–orbit coupling rest on a further run, with no atom moved. All the others leave it out.", "The hull is built from a list of measured and predicted phases of these elements, in the same method. Most of those were relaxed by a learned potential and then loosely by DFT, which in a few left the potential's cell as it was.", "Our list of phases has no other structure of this formula, so none was compared.", "Without spin–orbit coupling, a narrow gap in r²SCAN+rVV10 of a compound of Sb, Te, Hg or Tl can be too wide as well as too narrow.", "With spin–orbit coupling a gap in r²SCAN+rVV10 is usually too narrow, so it needn't be nearer the real one than the gap without."], "values": {"formation_energy_eV_per_atom": -0.61, "energy_above_hull_meV_per_atom": 26, "cohesive_energy_eV_per_atom": 2.62, "band_gap_eV": 0.93, "gap_is_direct": true, "least_direct_gap_eV": 0.93, "density_g_per_cm3": 5.56, "volume_Å3_per_atom": 30.45, "magnetic_order": "none", "formation_energy_with_spin_orbit_eV_per_atom": -0.605, "band_gap_with_spin_orbit_eV": 0.72, "least_direct_gap_with_spin_orbit_eV": 0.72, "dimensions_of_bonding": 3, "is_polar": false, "nearest_neighbours_Å": {"Cd–S": 2.57, "Cd–Se": 2.68, "Cd–Te": 2.79}, "neighbours": {"Cd": "1 S at 2.57 Å, 1 Se at 2.68 Å and 2 Te at 2.79 Å [CdSSeTe₂ tetrahedron, angles 105 to 115°]", "Te": "4 Cd at 2.79 Å", "Se": "4 Cd at 2.68 Å", "S": "4 Cd at 2.57 Å"}, "lowest_mixture_of_other_formulas": [{"formula": "CdTe", "space_group": "F-43m", "share_of_atoms": 0.5, "formation_energy_eV_per_atom": -0.517, "structure_is_from": "the Materials Project"}, {"formula": "CdS", "space_group": "P6_3mc", "share_of_atoms": 0.25, "formation_energy_eV_per_atom": -0.786, "structure_is_from": "the Materials Project"}, {"formula": "CdSe", "space_group": "P6_3mc", "share_of_atoms": 0.25, "formation_energy_eV_per_atom": -0.726, "structure_is_from": "the Materials Project"}], "energy_above_that_mixture_meV_per_atom": 26}, "structure": {"cell": {"a": 6.262, "c": 12.422}, "sites": [["Cd", "8i", 0.2426, 0.2426, 0.3871], ["Te", "4d", 0, 0.5, 0.25], ["Se", "2a", 0, 0, 0], ["S", "2b", 0, 0, 0.5]], "relaxed_in": "r²SCAN+rVV10", "before_relaxation": {"source": "a calculated one from the Alexandria database", "space_group": "I-42m", "cell": {"a": 6.338, "c": 12.655}, "sites": [["Cd", "8i", 0.2424, 0.2424, 0.3865], ["Te", "4d", 0, 0.5, 0.25], ["Se", "2a", 0, 0, 0], ["S", "2b", 0, 0, 0.5]]}}, "notes_on_the_results": {"notes": ["Through its 2 Te, 1 Se and 1 S, Cd shares corners with 12 Cd (Cd–S/Se/Te–Cd 105 to 117°).", "The formation energy is relative to hcp Cd, trigonal Te, trigonal Se and orthorhombic S₈.", "No moments survive from a start with parallel spins.", "The band gap is direct, at Γ."]}, "run_times": {"relaxation_and_ground_state": ["The learned potential PET-MAD, first guess at the structure, which DFT may not use (8 atoms): 9 s on 4 vCPUs (AMD EPYC).", "r²SCAN+rVV10 single point, 3 runs (8 atoms): from 11 s (36 k-points, spin-polarised) to 17 s (75 k-points) on 4 vCPUs, summing to 39 s.", "r²SCAN+rVV10 single point (8 atoms, 6×6×6 k-mesh): 5 s on 16 vCPUs (AMD EPYC).", "r²SCAN+rVV10 relaxation (8 atoms, 75 k-points, 5 steps): 11 s on 4 vCPUs (AMD EPYC 9R45).", "r²SCAN+rVV10 single point with band energies, 2 runs (8 atoms, 5×5×5 k-mesh): 16 s (bands at 61 k-points) and 22 s (bands at 3 k-points) on 4 vCPUs.", "r²SCAN+rVV10+SOC single point with band energies (8 atoms, 75 k-points, bands at 7 k-points): 7 s on 16 vCPUs (AMD EPYC 9R05).", "r²SCAN+rVV10+SOC single point with band energies (8 atoms, 75 k-points, with a search for the band edges over many further k-points): 48 s on 4 vCPUs (Intel Xeon Platinum 8375C).", "Together these used 13 vCPU-minutes."]}}